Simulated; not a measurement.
{"property": "hyperfine couplings of a paramagnetic defect, as ESR and ENDOR would see them", "host": "quartz-type GeO₂", "formula": "GeO2", "defect": "B on a site of Ge", "symbol": "B_Ge", "charge": 0, "spin_S": "1/2", "method": "Every coupling is calculated by DFT, and not measured, in the plane-wave PAW program VASP 6.6.1 (a patched build), with the tensors as in Szász, Hornos, Marsman and Gali (Phys. Rev. B 88, 075202). Each is under its method's name: the screened hybrid HSE06; DD-PBE0, an unscreened hybrid with a share of 1/ε∞ = 0.339 of exact exchange (with ε∞ from r²SCAN in our DFT code); the meta-GGA r²SCAN; or the GGA PBEsol. With less exact exchange a trapped carrier tends to spread further. The cell has 126 sites, on r²SCAN's lattice from our DFT code, with the Γ point alone, a cutoff of 400 eV and the PAW files B, Ge_d_GW and O. The starting structure and the spin came from an earlier search over sites, shapes and spins, in r²SCAN and HSE06 in our DFT code. HSE06 relaxed it at that spin, aiming at forces under 0.05 eV/Å. Each method was then made self-consistent at that one structure and spin, from HSE06's orbitals. The contact term includes VASP's perturbative term for the core's polarisation at B and O, which VASP finds with a GGA's potential in every method. It leaves out the frozen core's polarisation at Ge. The calculation is scalar-relativistic, with no spin–orbit coupling, and so has no g shift and no orbital term. It has no vibrations either. Nuclear spins, moments and abundances are from EasySpin's table, after Stone (IAEA INDC(NDS)-0658 and 0650).", "lab_check": "For nuclei other than transition-metal guests' own, the method passed its check against 73 measured couplings of 45 centres: HSE06's median error in a coupling's size was 7%, with 65 within 30%. DD-PBE0's was 7%, r²SCAN's 10% and PBEsol's 19%. HSE06's median error in 16 measured quadrupole couplings' sizes was 8%, and 58 of 71 centres had the point group of their source's model. Signs weren't checked, and many of the measured values were read from abstracts or from others' tables. Another 8 measured centres have no finished calculation.", "known_error": "In tests in HSE06 on a few centres, the largest coupling of the atom with the most spin changed by up to 7% in a cell twice as large (5 centres, in SiC, AlN, Si₃N₄ and HfO₂), by up to 3% with a higher cutoff and finer grids (9 centres), and by under 1% when relaxed further (10). In the first two of those tests, weaker couplings changed by up to 11% and 6%. All of those were at the Γ point. For five more centres in smaller cells of InGaZnO₄, In₂O₃ and ZnO, three of them at a mean-value point, the higher cutoff and finer grids changed none by over 4%. In narrower gaps the spin reaches further, and the errors are larger: for Se⁺ in Si, in PBEsol, 512 sites on a mesh changed the nearest Si's coupling by about 20%, and a weaker one by over a factor of two. Each PAW file was tested on a few small radicals or free ions, against all-electron X2C in PySCF in the same functional, with the coupling's operator by our own code. Each isotope below has VASP's error in a for the worst test with s-like spin, and for the worst with pure p or d spin, whose a comes from polarisation alone, where there was such a test. Those errors are percentages of the all-electron HSE06 value, and a positive one lies on the side away from zero. With p or d spin, much of r²SCAN's and PBEsol's difference from HSE06 in a is this error in the core's treatment, so b and the atoms' spins compare the functionals more fairly. The field gradients weren't tested in that way. Quadrupole couplings of B, Zn, Ga, Ge and In may be somewhat off. Searching 61 defects again, with three times the random moves, found a lower state at 7 of their 183 stable charges (4%).", "definitions": "Couplings are for H = S·A·I, with the state's whole spin S, and include the sign of the isotope's magnetic moment. The isotropic part a is the contact term. The axial part b is half of the dipolar principal value of largest size, so an axial tensor has a + 2b along its axis and a − b across it. At g = 2, 28.0 MHz splits a line by 1 mT. Vzz is the electric field gradient's principal value of largest size, and η is |Vxx − Vyy|/|Vzz|. In the methods other than HSE06, b and Vzz are from the principal values whose axes lie nearest to HSE06's. An atom's spin is the net spin, in electrons, of all the space that is nearer to it than to any other atom, so a vacancy's is shared among its neighbours. The parts by angular momentum are those within its PAW sphere, which misses much of a diffuse orbital and can take in some of a neighbour's. Places are in Å from the defect's middle. They and the axes are in the Cartesian frame of the primitive cell below. A small v is a vacancy.", "structure_in_HSE06": {"in_words": "One B lies 0.64 Å from a 4-fold site of Ge, with 3 O at 1.37 to 1.38 Å.", "atoms_as_element_x_y_z_spin": ["B 0.00 0.00 0.00 0.00", "O -0.51 -0.98 -0.81 0.00", "O 1.37 0.07 0.13 0.00", "O -0.75 0.84 0.79 0.01", "O -0.18 1.58 -1.96 0.96"]}, "spin_on_all_atoms_by_element": {"HSE06": {"B": 0.0, "Ge": -0.01, "O": 1.01}, "DD-PBE0": {"B": 0.0, "Ge": -0.01, "O": 1.01}, "r²SCAN": {"B": 0.0, "Ge": -0.01, "O": 1.01}, "PBEsol": {"B": 0.0, "Ge": -0.01, "O": 1.01}}, "isotopes": {"¹¹B": {"I": "3/2", "γ/2π_MHz/T": 13.663, "Q_barn": 0.04059, "natural_abundance_percent": 80.1, "tests_on_radicals": {"with s-like spin": {"all_electron_a_in_HSE06_MHz": 375, "VASP's_error_percent": {"HSE06": 1, "r²SCAN": 2, "PBEsol": 4}}, "with pure p spin": {"all_electron_a_in_HSE06_MHz": -22.0, "VASP's_error_percent": {"HSE06": 99, "r²SCAN": -81, "PBEsol": 5}}, "VASP's_error_in_b_in_HSE06_percent": 2}}, "¹⁷O": {"I": "5/2", "γ/2π_MHz/T": -5.774, "Q_barn": -0.0256, "natural_abundance_percent": 0.038, "tests_on_radicals": {"with s-like spin": {"all_electron_a_in_HSE06_MHz": -275, "VASP's_error_percent": {"HSE06": 3, "r²SCAN": 15, "PBEsol": 6}}, "with pure p spin": {"all_electron_a_in_HSE06_MHz": -58.8, "VASP's_error_percent": {"HSE06": 5, "r²SCAN": 69, "PBEsol": 19}}, "VASP's_error_in_b_in_HSE06_percent": 2}}, "⁷³Ge": {"I": "9/2", "γ/2π_MHz/T": -1.49, "Q_barn": -0.19, "natural_abundance_percent": 7.73, "tests_on_radicals": {"with s-like spin": {"all_electron_a_in_HSE06_MHz": -209, "VASP's_error_percent": {"HSE06": -3, "r²SCAN": -4, "PBEsol": 0}}, "with pure p spin": {"all_electron_a_in_HSE06_MHz": -60.2, "VASP's_error_percent": {"HSE06": -12, "r²SCAN": -18, "PBEsol": 1}}, "VASP's_error_in_b_in_HSE06_percent": -1}}}, "about_the_shells": "No symmetry was imposed on the runs. The approximate point group has those of the crystal's operations that keep the nearby atoms within 0.07 Å (0.2 Å in a flexible network, if its bonds match), and the main spins and their couplings within 15%, in HSE06 or on a mesh if one was run. Spins and tensors are averaged over it, since the supercell and its k-point often have less symmetry than the defect. Where they split like nuclei by more than that, the group found is too low. A shell is the nuclei of one element that lie about as far from the defect's middle and whose principal values match within about 5% of the largest, by symmetry or by chance. Its values are their mean, and its place, neighbours and axis are those of one of them. Only the defect's own atoms, those with the most spin and the most strongly coupled are given, and none that lies nearly as close to the defect's image in the next cell. The values are for one frozen structure, whose spin can be gathered on fewer atoms than ESR finds. A real centre that hops or tunnels between like distortions shows their average, and one on another of the host's sites may differ.", "approximate_point_group": "C1", "shells": [{"nucleus": "¹¹B", "count": 1, "role": "the defect's own", "place_Å": "0.00 0.00 0.00", "from_the_nearest_atom_with_the_most_spin_Å": 2.53, "neighbours": "3 O at 1.37 to 1.38 Å", "spin_on_each_atom": {"HSE06": -0.002, "DD-PBE0": -0.002, "r²SCAN": -0.002, "PBEsol": -0.002}, "spin_in_its_sphere_in_HSE06": {"p": -0.001}, "isotropic_a_MHz": {"HSE06": -0.22, "DD-PBE0": -0.15, "r²SCAN": -0.47, "PBEsol": -0.84}, "core's_part_of_a_in_HSE06_MHz": 0.09, "axial_b_MHz": {"HSE06": 1.27, "DD-PBE0": 1.29, "r²SCAN": 1.22, "PBEsol": 1.07}, "principal_values_in_HSE06_MHz": [2.31, -1.66, -1.31], "axis_of_b_in_HSE06": "0.09 -0.65 0.76", "quadrupole_coupling_eQVzz/h_MHz": {"HSE06": 3.35, "DD-PBE0": 3.44, "r²SCAN": 3.34, "PBEsol": 3.01}, "η_in_HSE06": 0.07}, {"nucleus": "¹⁷O", "count": 1, "role": "the one with the most spin in HSE06", "place_Å": "-0.18 1.58 -1.96", "neighbours": "1 Ge at 1.78 Å", "spin_on_each_atom": {"HSE06": 0.959, "DD-PBE0": 0.969, "r²SCAN": 0.934, "PBEsol": 0.865}, "spin_in_its_sphere_in_HSE06": {"s": 0.012, "p": 0.743}, "isotropic_a_MHz": {"HSE06": -37.1, "DD-PBE0": -43.2, "r²SCAN": -93.7}, "core's_part_of_a_in_HSE06_MHz": 117, "axial_b_MHz": {"HSE06": -138, "DD-PBE0": -139, "r²SCAN": -136, "PBEsol": -124}, "principal_values_in_HSE06_MHz": [-312, 102, 98.9], "axis_of_b_in_HSE06": "-0.32 0.52 0.79", "quadrupole_coupling_eQVzz/h_MHz": {"HSE06": -15.0, "DD-PBE0": -15.2, "r²SCAN": -14.6, "PBEsol": -13.1}, "η_in_HSE06": 0.81}, {"nucleus": "⁷³Ge", "count": 1, "place_Å": "0.94 2.89 -2.41", "from_the_nearest_atom_with_the_most_spin_Å": 1.78, "neighbours": "4 O at 1.73 to 1.78 Å", "spin_on_each_atom": {"HSE06": -0.006, "DD-PBE0": -0.006, "r²SCAN": -0.009, "PBEsol": -0.008}, "spin_in_its_sphere_in_HSE06": {"s": -0.007, "p": -0.014, "d": 0.007}, "isotropic_a_MHz": {"HSE06": 23.9, "DD-PBE0": 24.4, "r²SCAN": 24.1, "PBEsol": 24.1}, "axial_b_MHz": {"HSE06": 0.47, "DD-PBE0": 0.54, "r²SCAN": 0.5, "PBEsol": 0.38}, "principal_values_in_HSE06_MHz": [24.8, 23.7, 23.2], "axis_of_b_in_HSE06": "0.46 0.84 -0.27", "quadrupole_coupling_eQVzz/h_MHz": {"HSE06": 7.17, "DD-PBE0": 7.52, "r²SCAN": 5.7, "PBEsol": 4.42}, "η_in_HSE06": 0.97}, {"nucleus": "¹⁷O", "count": 1, "place_Å": "-0.80 1.10 -4.75", "from_the_nearest_atom_with_the_most_spin_Å": 2.89, "neighbours": "2 Ge at 1.74 to 1.75 Å", "spin_on_each_atom": {"HSE06": 0.01, "DD-PBE0": 0.009, "r²SCAN": 0.017, "PBEsol": 0.03}, "spin_in_its_sphere_in_HSE06": {"s": 0.001, "p": 0.009}, "isotropic_a_MHz": {"HSE06": -5.89, "DD-PBE0": -5.67, "r²SCAN": -9.33, "PBEsol": -9.03}, "core's_part_of_a_in_HSE06_MHz": 1.38, "axial_b_MHz": {"HSE06": -2.09, "DD-PBE0": -1.81, "r²SCAN": -3.27, "PBEsol": -5.02}, "principal_values_in_HSE06_MHz": [-10.1, -3.82, -3.79], "axis_of_b_in_HSE06": "0.44 0.05 0.90", "quadrupole_coupling_eQVzz/h_MHz": {"HSE06": -7.56, "DD-PBE0": -7.61, "r²SCAN": -7.24, "PBEsol": -7.16}, "η_in_HSE06": 0.59}, {"nucleus": "⁷³Ge", "count": 1, "place_Å": "2.52 4.75 -0.46", "from_the_nearest_atom_with_the_most_spin_Å": 4.43, "neighbours": "4 O at 1.74 Å", "spin_on_each_atom": {"HSE06": 0.0, "DD-PBE0": 0.0, "r²SCAN": 0.0, "PBEsol": 0.0}, "isotropic_a_MHz": {"HSE06": 0.79, "DD-PBE0": 0.74, "r²SCAN": 0.88, "PBEsol": 1.06}, "axial_b_MHz": {"HSE06": -0.01, "DD-PBE0": -0.01, "r²SCAN": -0.03, "PBEsol": -0.05}, "principal_values_in_HSE06_MHz": [0.81, 0.79, 0.76], "quadrupole_coupling_eQVzz/h_MHz": {"HSE06": 8.97, "DD-PBE0": 9.31, "r²SCAN": 8.25, "PBEsol": 7.79}, "η_in_HSE06": 0.72}], "agreement_between_methods": {"about": "Each is against HSE06. The overlap is 1 − Σ|s − s′|/Σ(|s| + |s′|) over all atoms, and is 1 where their spins are the same. The counts and the mean are over the shells above that have a principal value of 5 MHz or more in HSE06, and the mean is of the changes' sizes, in the principal value whose axis lies nearest to that of HSE06's largest.", "DD-PBE0": {"overlap_of_the_atoms'_spins": 0.99, "shells_with_the_same_sign_of_a": "3 of 3", "same_strongest_shell": true, "mean_change_in_the_largest_principal_value_percent": 4}, "r²SCAN": {"overlap_of_the_atoms'_spins": 0.97, "shells_with_the_same_sign_of_a": "3 of 3", "same_strongest_shell": true, "mean_change_in_the_largest_principal_value_percent": 25}, "PBEsol": {"overlap_of_the_atoms'_spins": 0.91, "shells_with_the_same_sign_of_a": "3 of 3", "same_strongest_shell": true, "mean_change_in_the_largest_principal_value_percent": 35}}, "host_crystal": {"space_group": "P3_121", "primitive_cell_Å": ["4.9873 0.0000 0.0000", "-2.4936 4.3191 0.0000", "0.0000 0.0000 5.6746"], "supercell_matrix": [[0, 1, -2], [2, -1, 0], [-3, -2, 0]], "nearest_image_Å": 12.4}, "run_times": ["a rough start in PBEsol or PBEsol+U, an HSE06 relaxation, and the couplings in HSE06 and then in the three other methods, in VASP (126 atoms): 12,167 s on 16 vCPUs (AMD EPYC)."]}